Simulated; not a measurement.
{"formula": "La2RuAg", "space_group": "Amm2", "property": "Mössbauer parameters", "of": {"nucleus": "99Ru"}, "method": {"name": "r²SCAN", "program": "dft", "known_error": "In our tests its isomer shifts missed 11 measured ones by 0.06 mm/s on average, of a range of 1.9."}, "notes": ["The parameters are for atoms at rest. Velocities are for the γ ray of 89.4 keV. The coupling is eQVzz, for the excited level's tabulated quadrupole moment Q of +231 mb (Stone, IAEA, INDC(NDS)-0833, 2021).", "The isomer shift is against Ru metal, from the density at the nucleus by a straight line that is fitted to the measured shifts of 11 sites. Four of those are complex ions, which we calculated in salts of our own choice. We haven't compared this nucleus's calculated couplings with measured ones.", "Where the asymmetry is near 1, the signs and Vzz's axis say little."], "values": {"sites": {"Ru": {"isomer_shift_mm_per_s": -0.33, "quadrupole_coupling_mm_per_s": 0.37, "Vzz_1e21_V_per_m2": 4.78, "asymmetry": 0.97, "Vzz_axis": "along c (towards a neighbouring La)"}}}, "structure": {"cell": {"a": 4.329, "b": 4.284, "c": 11.346}, "sites": [["La", "2a", 0, 0, 0], ["La", "2b", 0.5, 0, 0.2982], ["Ru", "2a", 0, 0, 0.7938], ["Ag", "2b", 0.5, 0, 0.5969]], "relaxed_in": "r²SCAN", "starting_structure": "a calculated one from the Alexandria database"}, "ground_state": {"method": "r²SCAN", "program": "dft", "energy_above_hull_meV_per_atom": 31, "magnetic_order": "none"}, "notes_on_the_results": {"notes": ["By Löwdin's projections, Ru's d orbitals hold 7.60 electrons, and dxy + dx²−y² − (dxz + dyz)/2 − dz² is +0.19, with z along the axis of Vzz. These counts move charge from anions to cations, so they compare only between sites with like neighbours, and to about 0.03 electron. A positive imbalance makes Vzz more positive, but uneven p orbitals, which aren't counted, often outweigh it."]}, "run_times": {"this_property": ["r²SCAN single point with electric field gradients, 2 runs (4 atoms): 22 s (3,840 k-points) and 52 s (9,600 k-points) on 16 vCPUs (AMD EPYC).", "r²SCAN single point (4 atoms, 2,112 k-points): 61 s on 4 vCPUs (AMD EPYC).", "Together these used 24 vCPU-minutes."]}}